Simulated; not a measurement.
{"material": "amorphous Al₂SiO₅", "defect": "Y in place of Al", "method": "These results are calculated by density functional theory, in the hybrid HSE06 unless a key names another functional. The film is modelled by 6 periodic cells, with no surface, which were chosen from 8 for a low energy, a wide gap and few dangling bonds. First the learned potential PET-MAD-S 1.6 quenched them from the melt at about 70 K/ps, with springs to keep hot anions from pairing. r²SCAN then aged each by keeping whichever of over 100 local disturbances lowered it, and r²SCAN+rVV10 relaxed it to zero stress. Plain r²SCAN then relaxed its atoms once more. Each site is a random Al atom of a cell. The film only relaxes about the defect, and isn't melted or annealed with it, so an impurity that was there during growth may be bonded otherwise. Our plane-wave PAW DFT code relaxed each charge at fixed volume and spin, first in r²SCAN (500 eV) from distorted starts and from the neighbouring charges' structures, and then in HSE06 (450 eV) from the best of those, at the k-point (¼, ¼, ¼), with Γ too for the band edges. Spin–orbit coupling and zero-point motion are left out. Charged cells have Kumagai and Oba's correction, and vertical levels that of Gake et al., both in our own code, with the film's dielectric constants from perturbation theory in r²SCAN, at Γ in one to three of its cells.", "known_error": "In our tests, mostly on vacancies, H and main-group guests in oxides and nitrides, a site's thermodynamic level in HSE06 moved by 0.05 eV in VASP at the same structures (root mean square), by 0.2 in a cell four times as large, and by 0.2 with 60% more starts, which moved a mean of six sites by 0.1. Most hardly moved, and a few by 1 eV or more. Those starts moved HSE06's vertical levels by 0.4 eV, and formation energies in both HSE06 and r²SCAN by 0.2, apart from two sites in Si₃N₄. Where we compared them, HSE06's gaps of such cells lay from about 1.5 eV under measured ones (SiO₂ and AlN) to about 1 over (Nb₂O₅), so whether a level near an edge is in a real film's gap isn't settled.", "check_against_measurements": "In HSE06, eleven vertical levels in amorphous oxides were 0.9 eV from measured absorption, photoemission and detrapping energies (root mean square), which misses our bar of 0.6, though an absorption also has the attraction that these leave out. The error in a change was 1.2 eV, against 2.1 for predicting none. HSE06's thermodynamic levels in two silicate glasses failed against redox potentials in melts: under 80% of pairs were in order, and changes were worse than predicting none. A melt compensates each charge and these cells don't, and the errors follow the defect's charge, by about 1 eV for each unit.", "warnings": ["Some of these results are doubtful; see the notes after them."], "definitions": "A level is the Fermi level at which two relaxed charges are equal in energy, whatever barrier lies between them. A vertical level keeps the atoms of its first charge, and has no attraction between electron and hole. Each method's edges are its own highest filled and lowest empty levels of the same cell with nothing added. They can be tail states, and they and the film's own traps can lie on the miscoordinated atoms that a fast quench leaves. U is the level at which a charge gains an electron less that at which it loses one. It is given only at sites where every carrier is on or beside the defect, and the spin on the Y changes in both steps with no bond between anions made or broken, so its mean needn't be the difference of the mean levels. A carrier counts as spread if under about half of it lies in a sphere of 15 atoms' volume. So small a cell can't hold a shallow, hydrogen-like state. A state with no unpaired electron is spin-restricted. Each method has its own state of each charge, which is the lowest that it found, except that one with a spread carrier has to be 0.7 eV lower to count, and one with a carrier trapped elsewhere 0.5 eV. Charges that weren't tried can be lower, as the film itself can trap further carriers. A bond is any contact within 0.45 Å of the covalent radii's sum that no third atom bridges at over 80°. Formation energies have the Fermi level at the method's own valence edge, and exchange atoms with hcp Y and fcc Al. They leave out what the glass itself gained, where undoing the defect shows a gain. If the Y held all the change, its formal valence would be the charge plus 3. An atom's spin or share is that in its Voronoi cell.", "charges_tried": ["+1", "0", "−1"], "site": "1 of 6", "place_angstrom": [0.29, 7.69, 0.63], "bonds_of_the_Al_that_was_there_in_r2scan": "O at 1.75, O at 1.80, O at 1.85, O at 1.86, O at 2.14 Å", "the_host_cells_atoms_by_number_of_bonds_in_r2scan": {"Al": {"4": 12, "5": 13, "6": 3}, "O": {"2": 24, "3": 45, "4": 1}, "Si": {"4": 14}}, "structure_before_relaxing_made_from_the_r2scan_host": {"lattice_angstrom": [[10.888, -0.079, 0.118], [-0.082, 11.377, -0.015], [0.118, -0.008, 10.495]], "positions_angstrom": {"Al1": [5.5, 3.49, 6.56], "Al2": [3.25, 6.73, 4.83], "Al3": [6.66, 0.63, 7.4], "Al4": [4.6, 1.28, 4.13], "Al5": [5.58, 9.27, 8.54], "Al6": [2.95, 8.2, 7.09], "Al7": [7.07, 10.8, 4.66], "Al8": [3.41, 3.93, 8.96], "Al9": [7.32, 7.3, 9.79], "Al10": [5.55, 6.61, 2.05], "Al11": [2.22, 10.09, 4.27], "Al12": [3.29, 8.35, 0.02], "Al13": [9.61, 1.82, 4.29], "Al14": [3.8, 2.05, 1.01], "Al15": [4.62, 9.95, 5.51], "Al16": [9.02, 7.96, 2.28], "Al17": [9.33, 3.24, 0.22], "Al18": [4.74, 3.98, 3.48], "Al19": [0.73, 3.46, 8.5], "Al20": [0.45, 5.85, 3.08], "Al21": [9.62, 0.6, 8.81], "Al22": [5.57, 4.76, 10.39], "Al23": [9.42, -0.14, 6.18], "Al24": [1.47, 1.46, 10.24], "Al25": [2.8, 3.67, 5.83], "Al26": [2.96, 6.21, 1.85], "Al27": [4.69, -0.07, 9.98], "O28": [5.91, 11.35, 5.91], "O29": [1.87, 6.25, 0.49], "O30": [9.1, 10.78, 9.96], "O31": [1.72, 8.86, 0.59], "O32": [4.51, 9.3, 7.14], "O33": [0.99, 4.33, 2.47], "O34": [4.35, 5.15, 2.04], "O35": [3.22, 8.73, 5.03], "O36": [10.42, 9.11, 1.55], "O37": [6.43, 4.31, 2.99], "O38": [10.54, 5.6, 7.31], "O39": [1.7, 6.98, 6.1], "O40": [3.65, 11.17, 4.59], "O41": [5.31, 0.79, 0.88], "O42": [8.51, 4.02, 7.63], "O43": [0.67, 11.32, 0.34], "O44": [1.83, 0.62, 6.98], "O45": [5.75, 11.18, 8.64], "O46": [1.2, 3.31, 6.74], "O47": [8.55, 3.14, 4.03], "O48": [3.86, 3.46, 7.25], "O49": [7.46, 1.96, 1.91], "O50": [10.23, 4.3, 9.44], "O51": [8.65, 0.37, 4.58], "O52": [5.95, 7.41, 8.39], "O53": [0.13, 1.73, 8.78], "O54": [10.65, 5.82, 4.75], "O55": [7.1, 9.13, 9.48], "O56": [8.29, 8.26, 0.65], "O57": [6.04, 5.1, 6.8], "O58": [0.31, 7.16, 9.46], "O59": [4.07, 7.54, 1.37], "O60": [4.59, 5.35, 8.96], "O61": [3.29, 0.87, 10.16], "O62": [10.76, 2.5, 0.82], "O63": [1.71, 10.34, 2.67], "O64": [2.11, 6.65, 3.3], "O65": [5.18, 2.76, 5.01], "O66": [10.33, 6.69, 2.04], "O67": [6.23, 6.29, 0.43], "O68": [0.82, 10.29, 5.3], "O69": [8.49, 6.39, 8.93], "O70": [5.0, 6.9, 3.96], "O71": [6.0, 9.29, 4.45], "O72": [4.32, 2.37, 2.73], "O73": [2.09, 2.12, 1.46], "O74": [2.94, 7.51, 8.95], "O75": [10.37, 10.71, 7.55], "O76": [4.47, 9.56, 9.96], "O77": [8.22, 9.8, 5.94], "O78": [1.95, 5.09, 8.53], "O79": [2.09, 2.92, 9.43], "O80": [8.64, 4.15, 1.52], "O81": [7.24, 10.61, 1.37], "O82": [10.53, 1.4, 5.81], "O83": [4.4, 3.42, 10.45], "O84": [9.08, 8.65, 3.85], "O85": [10.01, 7.87, 6.25], "O86": [4.07, 6.78, 6.61], "O87": [3.51, 4.82, 4.71], "O88": [7.44, 7.35, 5.41], "O89": [6.46, 2.4, 7.64], "O90": [2.37, 2.19, 4.96], "O91": [6.1, 0.36, 3.41], "O92": [8.39, 0.65, 7.43], "O93": [6.95, 4.0, 9.73], "O94": [1.82, 9.41, 7.62], "O95": [7.05, 7.41, 2.75], "O96": [10.97, 1.81, 3.29], "O97": [8.54, 2.11, 9.55], "Si98": [5.19, 6.17, 7.63], "Si99": [6.59, 0.62, 1.87], "Si100": [9.37, 5.23, 8.34], "Si101": [0.11, 6.65, 5.99], "Si102": [1.21, 1.78, 6.04], "Si103": [7.61, 3.11, 8.62], "Si104": [8.76, 8.36, 5.39], "Si105": [0.76, 2.8, 2.06], "Si106": [6.39, 7.7, 4.22], "Si107": [1.0, 10.53, 6.9], "Si108": [7.76, 3.45, 2.67], "Si109": [1.74, 6.44, 9.34], "Si110": [7.97, 9.81, 0.13], "Si111": [0.88, 10.13, 1.33], "Y112": [0.29, 7.69, 0.63]}}, "gap_in_hse06_ev": 5.77, "gap_in_r2scan_ev": 4.63, "levels": [{"charges": "+1/0", "above_valence_edge_in_hse06_ev": 0.58, "below_conduction_edge_in_hse06_ev": 5.19, "above_valence_edge_in_r2scan_ev": -0.18, "notes_on_hse06": ["Here a carrier lies mainly on the film's atoms beyond the defect's first neighbours at charge +1, in a trap that the film has anyway or that the defect made."]}, {"charges": "0/−1", "above_valence_edge_in_hse06_ev": 5.74, "below_conduction_edge_in_hse06_ev": 0.03, "above_valence_edge_in_r2scan_ev": 4.81, "notes_on_hse06": ["Here a carrier lies mainly on the film's atoms beyond the defect's first neighbours at charge −1, in a trap that the film has anyway or that the defect made."]}], "states_in_hse06": [{"charge": "+1", "unpaired_electrons": 1, "carriers": "some trapped elsewhere in the film", "lowest_of_the_charges_tried_at_fermi_levels": "below 0.58 eV", "formation_energy_in_r2scan_ev": -2.39, "correction_included_in_hse06_ev": 0.43, "bonds_of_the_added_Y": "O at 2.11, O at 2.31, O at 2.36, O at 2.42, O at 2.44, O at 2.45, O at 2.63 Å", "atoms_with_most_spin": [{"atom": "O66", "spin": 0.88, "from_the_added_atom_angstrom": 4.3, "bonds": "Al at 1.81, Al at 1.82 Å"}], "other_minima": [{"uncorrected_energy_over_this_in_hse06_ev": 0.54, "unpaired_electrons": 1, "carriers": "on or beside the defect"}], "unpaired_electrons_tried_in_either_method": [1], "starts": {"HSE06": 3, "r²SCAN": 13}, "largest_force_ev_per_angstrom": 0.034, "relaxed_positions_of_atoms_that_moved_over_0.15_angstrom": {"Al9": [7.17, 7.13, 9.67], "Al10": [5.46, 6.77, 2.0], "Al11": [2.47, 10.1, 4.09], "Al16": [9.75, 8.48, 2.36], "Al20": [0.6, 5.75, 3.14], "Al21": [9.44, 0.88, 8.88], "Al22": [5.41, 4.77, 10.57], "O30": [9.12, 10.73, 9.71], "O31": [1.68, 9.01, 0.34], "O36": [11.01, 9.61, 2.44], "O42": [8.41, 4.07, 7.75], "O43": [0.69, 11.21, 0.22], "O45": [5.9, 11.1, 8.74], "O55": [7.15, 8.94, 9.77], "O56": [9.09, 8.75, 0.75], "O58": [0.35, 7.25, 9.14], "O63": [2.53, 10.49, 2.38], "O66": [10.36, 6.76, 2.35], "O68": [1.03, 10.26, 5.05], "O75": [10.46, 10.48, 7.37], "O81": [7.36, 10.78, 1.31], "O93": [6.83, 4.06, 9.87], "O95": [6.82, 7.67, 2.61], "O97": [8.46, 2.21, 9.64], "Si103": [7.48, 3.21, 8.74], "Si107": [1.08, 10.52, 6.63], "Si111": [1.29, 10.22, 1.39], "Y112": [0.01, 9.35, -1.21]}}, {"charge": "0", "unpaired_electrons": 0, "lowest_of_the_charges_tried_at_fermi_levels": "above 0.58 eV and below 5.74 eV", "formation_energy_in_r2scan_ev": -2.57, "bonds_of_the_added_Y": "O at 2.10, O at 2.27, O at 2.41, O at 2.41, O at 2.46, O at 2.47, O at 2.57 Å", "unpaired_electrons_tried_in_either_method": [0], "starts": {"HSE06": 1, "r²SCAN": 9}, "largest_force_ev_per_angstrom": 0.047, "relaxed_positions_of_atoms_that_moved_over_0.15_angstrom": {"Al4": [4.75, 1.26, 4.12], "Al7": [7.18, 10.69, 4.62], "Al9": [7.14, 7.12, 9.72], "Al10": [5.38, 6.72, 2.01], "Al11": [2.5, 10.11, 4.1], "Al12": [3.18, 8.23, 0.01], "Al16": [9.76, 8.43, 2.38], "Al21": [9.43, 0.87, 8.88], "Al22": [5.38, 4.74, 10.56], "Al26": [2.82, 6.07, 1.81], "O29": [2.02, 6.3, 0.31], "O30": [9.1, 10.72, 9.67], "O31": [1.68, 9.06, 0.33], "O33": [1.22, 4.51, 2.22], "O36": [11.0, 9.63, 2.49], "O38": [10.4, 5.65, 7.26], "O40": [3.79, 11.21, 4.7], "O42": [8.4, 4.07, 7.75], "O45": [5.85, 11.08, 8.74], "O54": [11.07, 5.33, 4.87], "O55": [7.13, 8.93, 9.79], "O56": [9.14, 8.76, 0.72], "O58": [0.35, 7.29, 9.08], "O59": [3.91, 7.52, 1.43], "O63": [2.53, 10.52, 2.4], "O66": [10.3, 6.84, 2.55], "O68": [1.07, 10.33, 5.07], "O75": [10.48, 10.5, 7.37], "O81": [7.39, 10.78, 1.28], "O84": [8.73, 8.99, 3.71], "O85": [10.09, 7.72, 5.75], "O88": [7.48, 7.29, 5.18], "O93": [6.81, 4.04, 9.86], "O95": [6.77, 7.65, 2.53], "O96": [10.96, 2.17, 3.34], "O97": [8.46, 2.21, 9.64], "Si101": [0.18, 6.51, 5.9], "Si103": [7.47, 3.19, 8.72], "Si104": [8.73, 8.35, 5.19], "Si105": [0.81, 2.94, 2.02], "Si106": [6.36, 7.73, 4.07], "Si107": [1.11, 10.55, 6.64], "Si111": [1.27, 10.22, 1.43], "Y112": [0.02, 9.37, -1.17]}}, {"charge": "−1", "unpaired_electrons": 1, "carriers": "some trapped elsewhere in the film", "lowest_of_the_charges_tried_at_fermi_levels": "above 5.74 eV", "formation_energy_in_r2scan_ev": 2.23, "correction_included_in_hse06_ev": 0.05, "bonds_of_the_added_Y": "O at 2.10, O at 2.30, O at 2.38, O at 2.41, O at 2.45, O at 2.46, O at 2.49 Å", "atoms_with_most_spin": [{"atom": "Al5", "spin": 0.47, "from_the_added_atom_angstrom": 5.4, "bonds": "O at 1.84, O at 1.88, O at 1.99, O at 2.00, O at 2.15 Å"}], "unpaired_electrons_tried_in_either_method": [1], "starts": {"HSE06": 2, "r²SCAN": 11}, "largest_force_ev_per_angstrom": 0.018, "relaxed_positions_of_atoms_that_moved_over_0.15_angstrom": {"Al5": [5.77, 9.33, 8.44], "Al9": [7.12, 7.13, 9.73], "Al10": [5.41, 6.7, 1.99], "Al11": [2.48, 10.1, 4.04], "Al16": [9.93, 8.37, 2.38], "Al21": [9.43, 0.85, 8.87], "Al22": [5.39, 4.71, 10.54], "O29": [1.95, 6.09, 0.35], "O30": [9.11, 10.72, 9.68], "O31": [1.8, 9.09, 0.27], "O33": [1.11, 4.36, 2.34], "O36": [11.27, 9.46, 2.56], "O38": [10.4, 5.69, 7.29], "O42": [8.42, 4.09, 7.74], "O45": [5.79, 11.3, 8.78], "O54": [11.09, 5.34, 4.91], "O55": [7.19, 8.88, 9.98], "O56": [9.32, 8.86, 0.78], "O58": [0.37, 7.28, 9.15], "O63": [2.64, 10.58, 2.35], "O66": [10.34, 6.75, 2.51], "O68": [1.07, 10.32, 5.06], "O69": [8.53, 6.41, 9.1], "O75": [10.47, 10.49, 7.36], "O76": [4.6, 9.48, 9.9], "O81": [7.45, 10.82, 1.33], "O84": [8.85, 8.94, 3.64], "O85": [10.1, 7.73, 5.76], "O88": [7.5, 7.31, 5.12], "O93": [6.79, 3.99, 9.81], "O95": [6.75, 7.69, 2.5], "Si101": [0.19, 6.53, 5.93], "Si103": [7.48, 3.18, 8.68], "Si104": [8.76, 8.36, 5.13], "Si106": [6.36, 7.77, 4.05], "Si107": [1.11, 10.54, 6.64], "Si110": [8.15, 9.83, 0.25], "Si111": [1.38, 10.2, 1.41], "Y112": [0.02, 9.37, -1.16]}}], "notes_on_the_results": {"warnings": ["HSE06 often shares a hole between two O in silica, as at five of our six sites of Al there, where spin resonance finds it on one."]}}